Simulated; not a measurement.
{"material": "Mo(110) on Mo-ended Mo₃Si(001) (A15 structure)", "family": "metal films on silicides and a germanide", "design": {"metal": "Mo(110)", "substrate": "Mo3Si(001):Mo"}, "interface": "Mo(110) on Mo-ended Mo₃Si(001) (A15 structure)", "metal_structure": "bcc", "model": "A clean film on a clean face, at 0 K. It is strained to a common cell with at least six of its atoms to a layer, and never to a smaller one or a multiple of that, even where the two lattices match, so it usually meets the face at many different sites. The work of adhesion is the work to part them, or twice the metal's surface energy if that is less. The contact angle follows from it by the Young–Dupré equation.", "method": "r²SCAN+rVV10 with PAW at 450 eV, in the DFT code. The learned potential PET-MAD searched for the face's reconstruction and the film's placing, and DFT relaxed the lowest that it found, with the ceramic's lower half held and the film's outer layers rigid. There is no dipole correction. Each material's crystal and surface energy, and an insulator's band edges, were calculated once beforehand, and aren't among this design's timed runs.", "check_against_measurements": {"summary": "No measurement of wetting was found for these crystals, so the values are unchecked. On insulating oxides and halides, the same method's changes were 0.73 J/m² off, against 0.84 for predicting none.", "properties": {}}, "warnings": ["This face's ending names its highest atoms, or an ionic crystal's highest cation, which needn't make up its whole outer plane."], "work_of_adhesion_J_per_m2": 4.4, "work_to_part_J_per_m2": 4.4, "work_to_part_before_sides_relax_J_per_m2": 4.95, "work_to_part_by_PET_MAD_J_per_m2": 3.9, "given_back_as_sides_relax_J_per_m2": {"film": 0.4, "ceramic": 0.15}, "contact_angle_degrees": 72, "metal_surface_energy_J_per_m2": 3.37, "ceramic_surface_energy_mean_of_both_faces_J_per_m2": 3.13, "first_layer_above_highest_ceramic_atom_angstrom": 1.81, "first_layer_to_nearest_ceramic_atom": {"Mo–Mo": {"least_angstrom": 2.43, "mean_angstrom": 2.64, "film_atoms": 14, "film_atoms_near_the_least": 10, "near_means_within_angstrom": 0.35}, "Mo–Si": {"least_angstrom": 2.77, "mean_angstrom": 3.29, "film_atoms": 14, "film_atoms_near_the_least": 6, "near_means_within_angstrom": 0.35}}, "in_the_top_angstrom_of_a_cell_of_the_bare_face": "1 Mo and 1 Si", "area_angstrom2": 95.0, "film_principal_strains": [0.0297, -0.0566], "angle_as_laid_between_film_shortest_in_plane_bond_and_face_shortest_repeat_degrees": 0.0, "k_mesh": [4, 2, 1], "crystals": ["Mo₃Si is indexed in Pm-3n, with a = 4.874 Å, as DFT relaxed it. It started from the Crystallography Open Database's entry 1539541, which PET-MAD relaxed first."], "structure_relaxed_by_PET_MAD": {"cell_angstrom": [[4.874, 4.874, 0.0], [-9.748, 9.748, 0.0], [0.0, 0.0, 27.884]], "elements": ["Mo", "Mo", "Mo", "Mo", "Mo", "Mo", "Mo", "Mo", "Si", "Si", "Si", "Si", "Mo", "Mo", "Mo", "Mo", "Mo", "Mo", "Mo", "Mo", "Mo", "Mo", "Mo", "Mo", "Si", "Si", "Si", "Si", "Mo", "Mo", "Mo", "Mo", "Mo", "Mo", "Mo", "Mo", "Mo", "Mo", "Mo", "Mo", "Si", "Si", "Si", "Si", "Mo", "Mo", "Mo", "Mo", "Mo", "Mo", "Mo", "Mo", "Mo", "Mo", "Mo", "Mo", "Si", "Si", "Si", "Si", "Mo", "Mo", "Mo", "Mo", "Mo", "Mo", "Mo", "Mo", "Mo", "Mo", "Mo", "Mo", "Mo", "Mo", "Mo", "Mo", "Mo", "Mo", "Mo", "Mo", "Mo", "Mo", "Mo", "Mo", "Mo", "Mo", "Mo", "Mo", "Mo", "Mo", "Mo", "Mo", "Mo", "Mo", "Mo", "Mo", "Mo", "Mo", "Mo", "Mo", "Mo", "Mo", "Mo", "Mo", "Mo", "Mo", "Mo", "Mo", "Mo", "Mo", "Mo", "Mo", "Mo", "Mo", "Mo", "Mo", "Mo", "Mo", "Mo", "Mo"], "positions_angstrom": [[-3.638, 4.873, 5.65], [-3.638, 9.747, 5.65], [-8.512, 9.747, 5.65], [1.236, 4.873, 5.65], [-1.237, 4.875, 5.65], [-1.237, 9.749, 5.65], [-6.111, 9.749, 5.65], [3.637, 4.875, 5.65], [-2.438, 7.311, 5.5], [-2.438, 12.185, 5.5], [2.436, 2.437, 5.5], [2.436, 7.311, 5.5], [-4.874, 7.311, 6.526], [-4.874, 12.185, 6.526], [-0.0, 2.437, 6.526], [-0.0, 7.311, 6.526], [-2.437, 8.522, 7.917], [-7.311, 8.522, 7.917], [2.437, 3.648, 7.917], [-2.437, 3.648, 7.917], [-2.438, 6.1, 7.917], [-2.438, 10.974, 7.917], [-7.312, 10.974, 7.917], [2.437, 6.1, 7.917], [-0.0, 9.748, 7.918], [-4.874, 9.748, 7.918], [4.874, 4.874, 7.918], [-0.0, 4.874, 7.918], [-4.874, 7.311, 9.074], [-4.874, 12.185, 9.074], [-0.0, 2.437, 9.074], [-0.0, 7.311, 9.074], [-3.658, 4.872, 10.382], [-3.653, 9.747, 10.376], [-8.528, 9.746, 10.337], [1.214, 4.873, 10.348], [-1.226, 4.874, 10.377], [-1.22, 9.748, 10.382], [-6.093, 9.747, 10.347], [3.65, 4.875, 10.338], [-2.437, 7.314, 10.416], [-7.305, 7.319, 10.382], [2.438, 2.44, 10.347], [-2.443, 2.433, 10.382], [-4.875, 7.316, 11.512], [-4.875, 12.191, 11.492], [0.0, 2.431, 11.491], [0.0, 7.304, 11.512], [-2.418, 8.56, 12.916], [-7.325, 8.57, 12.857], [2.444, 3.659, 12.773], [-2.427, 3.65, 12.832], [-2.459, 6.06, 12.913], [-2.451, 10.97, 12.832], [-7.32, 10.96, 12.768], [2.448, 6.048, 12.856], [-4.875, 4.877, 12.933], [-4.892, 9.802, 12.874], [-0.003, 0.004, 12.799], [0.014, 4.827, 12.878], [-4.916, 7.403, 13.86], [-4.883, 12.245, 13.863], [0.008, 2.382, 13.862], [0.036, 7.222, 13.86], [6.083, 10.936, 15.749], [3.69, 9.848, 15.409], [1.27, 8.971, 15.519], [3.586, 12.742, 15.775], [1.282, 11.616, 15.772], [-1.27, 10.516, 15.518], [1.184, 14.518, 15.407], [-1.214, 13.426, 15.752], [-3.53, 12.323, 15.837], [-1.345, 16.114, 15.719], [-3.679, 15.056, 15.431], [-6.078, 14.177, 15.438], [-3.536, 17.994, 15.728], [3.529, 7.164, 15.838], [2.428, 5.21, 17.914], [4.859, 9.043, 17.912], [2.417, 8.02, 17.922], [4.863, 11.829, 17.917], [2.435, 10.759, 17.881], [-0.003, 9.741, 17.891], [2.432, 13.598, 17.88], [0.004, 12.527, 17.918], [-2.424, 11.462, 17.922], [0.009, 15.315, 17.911], [-2.434, 14.274, 17.913], [-4.886, 13.24, 17.885], [-2.441, 17.052, 17.912], [-4.869, 15.992, 17.886], [6.089, 10.958, 20.162], [3.652, 9.913, 20.162], [1.215, 8.869, 20.162], [3.652, 12.699, 20.162], [1.215, 11.654, 20.162], [-1.222, 10.61, 20.162], [1.215, 14.439, 20.162], [-1.222, 13.395, 20.162], [-3.659, 12.35, 20.162], [-1.222, 16.18, 20.162], [-3.659, 15.136, 20.162], [-6.096, 14.091, 20.162], [-3.659, 17.921, 20.162], [3.652, 7.128, 20.162], [2.433, 5.213, 22.384], [4.87, 9.043, 22.384], [2.433, 7.998, 22.384], [4.87, 11.828, 22.384], [2.433, 10.784, 22.384], [-0.004, 9.739, 22.384], [2.433, 13.569, 22.384], [-0.004, 12.524, 22.384], [-2.441, 11.48, 22.384], [-0.004, 15.31, 22.384], [-2.441, 14.265, 22.384], [-4.878, 13.221, 22.384], [-2.441, 17.05, 22.384], [-4.878, 16.006, 22.384]]}, "structure_relaxed_by_DFT": {"cell_angstrom": [[4.874, 4.874, 0.0], [-9.748, 9.748, 0.0], [0.0, 0.0, 27.884]], "elements": ["Mo", "Mo", "Mo", "Mo", "Mo", "Mo", "Mo", "Mo", "Si", "Si", "Si", "Si", "Mo", "Mo", "Mo", "Mo", "Mo", "Mo", "Mo", "Mo", "Mo", "Mo", "Mo", "Mo", "Si", "Si", "Si", "Si", "Mo", "Mo", "Mo", "Mo", "Mo", "Mo", "Mo", "Mo", "Mo", "Mo", "Mo", "Mo", "Si", "Si", "Si", "Si", "Mo", "Mo", "Mo", "Mo", "Mo", "Mo", "Mo", "Mo", "Mo", "Mo", "Mo", "Mo", "Si", "Si", "Si", "Si", "Mo", "Mo", "Mo", "Mo", "Mo", "Mo", "Mo", "Mo", "Mo", "Mo", "Mo", "Mo", "Mo", "Mo", "Mo", "Mo", "Mo", "Mo", "Mo", "Mo", "Mo", "Mo", "Mo", "Mo", "Mo", "Mo", "Mo", "Mo", "Mo", "Mo", "Mo", "Mo", "Mo", "Mo", "Mo", "Mo", "Mo", "Mo", "Mo", "Mo", "Mo", "Mo", "Mo", "Mo", "Mo", "Mo", "Mo", "Mo", "Mo", "Mo", "Mo", "Mo", "Mo", "Mo", "Mo", "Mo", "Mo", "Mo", "Mo", "Mo"], "positions_angstrom": [[-3.638, 4.873, 5.65], [-3.638, 9.747, 5.65], [-8.512, 9.747, 5.65], [1.236, 4.873, 5.65], [-1.237, 4.875, 5.65], [-1.237, 9.749, 5.65], [-6.111, 9.749, 5.65], [3.637, 4.875, 5.65], [-2.438, 7.311, 5.5], [-2.438, 12.185, 5.5], [2.436, 2.437, 5.5], [2.436, 7.311, 5.5], [-4.874, 7.311, 6.526], [-4.874, 12.185, 6.526], [-0.0, 2.437, 6.526], [-0.0, 7.311, 6.526], [-2.437, 8.522, 7.917], [-7.311, 8.522, 7.917], [2.437, 3.648, 7.917], [-2.437, 3.648, 7.917], [-2.438, 6.1, 7.917], [-2.438, 10.974, 7.917], [-7.312, 10.974, 7.917], [2.437, 6.1, 7.917], [-0.0, 9.748, 7.918], [-4.874, 9.748, 7.918], [4.874, 4.874, 7.918], [-0.0, 4.874, 7.918], [-4.874, 7.311, 9.074], [-4.874, 12.185, 9.074], [0.0, 2.437, 9.074], [0.0, 7.311, 9.074], [-3.658, 4.871, 10.397], [-3.651, 9.744, 10.402], [-8.527, 9.743, 10.35], [1.214, 4.873, 10.357], [-1.223, 4.878, 10.402], [-1.216, 9.751, 10.397], [-6.088, 9.749, 10.357], [3.653, 4.879, 10.35], [-2.437, 7.311, 10.399], [-7.309, 7.314, 10.37], [2.437, 2.437, 10.356], [-2.439, 2.434, 10.37], [-4.869, 7.313, 11.476], [-4.873, 12.189, 11.471], [-0.002, 2.433, 11.47], [-0.006, 7.309, 11.476], [-2.434, 8.532, 12.913], [-7.32, 8.546, 12.831], [2.452, 3.643, 12.794], [-2.432, 3.631, 12.839], [-2.439, 6.09, 12.914], [-2.442, 10.991, 12.84], [-7.327, 10.979, 12.793], [2.445, 6.076, 12.83], [-4.874, 4.874, 12.972], [-4.906, 9.794, 12.901], [-0.0, 0.0, 12.823], [0.032, 4.829, 12.901], [-4.93, 7.39, 13.818], [-4.864, 12.231, 13.826], [-0.01, 2.393, 13.824], [0.056, 7.232, 13.818], [6.089, 10.92, 15.738], [3.712, 9.843, 15.401], [1.261, 8.982, 15.544], [3.581, 12.743, 15.77], [1.29, 11.617, 15.77], [-1.26, 10.506, 15.543], [1.162, 14.521, 15.401], [-1.216, 13.441, 15.74], [-3.504, 12.333, 15.834], [-1.346, 16.129, 15.714], [-3.684, 15.046, 15.423], [-6.068, 14.188, 15.427], [-3.532, 17.976, 15.721], [3.502, 7.154, 15.832], [2.439, 5.203, 17.911], [4.849, 9.044, 17.896], [2.421, 8.027, 17.922], [4.868, 11.828, 17.902], [2.443, 10.772, 17.885], [-0.001, 9.743, 17.893], [2.429, 13.589, 17.885], [0.004, 12.533, 17.903], [-2.422, 11.46, 17.922], [0.023, 15.317, 17.896], [-2.44, 14.284, 17.911], [-4.89, 13.238, 17.873], [-2.437, 17.054, 17.912], [-4.86, 15.996, 17.872], [6.092, 10.962, 20.145], [3.655, 9.917, 20.145], [1.218, 8.873, 20.145], [3.655, 12.703, 20.145], [1.218, 11.658, 20.145], [-1.219, 10.614, 20.145], [1.218, 14.443, 20.145], [-1.219, 13.399, 20.145], [-3.656, 12.354, 20.145], [-1.219, 16.184, 20.145], [-3.656, 15.14, 20.145], [-6.094, 14.095, 20.145], [-3.656, 17.925, 20.145], [3.655, 7.132, 20.145], [2.436, 5.217, 22.368], [4.873, 9.047, 22.368], [2.436, 8.002, 22.368], [4.873, 11.832, 22.368], [2.436, 10.788, 22.368], [-0.001, 9.743, 22.368], [2.436, 13.573, 22.368], [-0.001, 12.528, 22.368], [-2.438, 11.484, 22.368], [-0.001, 15.314, 22.368], [-2.438, 14.269, 22.368], [-4.875, 13.225, 22.368], [-2.438, 17.054, 22.368], [-4.875, 16.01, 22.368]]}, "run_times": ["search of a film's placings with PET-MAD (120 atoms): 63 s on 16 vCPUs (AMD EPYC).", "r²SCAN+rVV10 relaxation of a slab, 5 runs (56 to 120 atoms): 93 to 321 s each on 16 vCPUs (AMD EPYC, Intel Xeon)."]}